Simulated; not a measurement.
{"formula": "K2NpPu2S6", "space_group": "C2/m", "property": "a calculation that gave no result", "of": {"calculation": "harmonic phonons", "settings": {"functional": "r2SCAN", "listed": true}}, "method": {"name": "harmonic phonons, for the crystal as relaxed in r²SCAN+rVV10", "program": "dft"}, "notes": ["The remaining notes are on the crystal's structure and ground state.", "A partly filled 5f shell has several states in r²SCAN, and a calculation can end in one that is up to 0.1 eV per atom above the lowest, with another gap and another ranking of the magnetic orders.", "The ground state's moments on neptunium and plutonium are the spins alone, without the orbital moments that spin–orbit coupling brings. The real moments on neptunium and plutonium, and their order, may be quite different, or they may vanish.", "r²SCAN puts the filled 5f levels of neptunium and plutonium too high and the empty ones too low, so the real gap may be much wider than r²SCAN's.", "The ground state's two gaps alone don't show whether spin–orbit coupling has inverted the bands.", "With spin–orbit coupling a gap in r²SCAN+rVV10 is usually too narrow, unless the bands are inverted, so it needn't be nearer the real one than the gap without.", "r²SCAN+rVV10 can choose the wrong magnetic order, or give one to a crystal that really has none."], "structure": {"cell": {"a": 7.058, "b": 12.266, "c": 7.684, "beta": 108}, "sites": [["K", "4g", 0, 0.1691, 0], ["Np", "2c", 0, 0, 0.5], ["Pu", "4h", 0, 0.3346, 0.5], ["S", "4i", 0.256, 0, 0.3], ["S", "8j", 0.2277, 0.1639, 0.6979]], "relaxed_in": "r²SCAN+rVV10", "starting_structure": "a calculated one from the Alexandria database"}, "ground_state": {"method": "r²SCAN+rVV10", "program": "dft", "energy_above_hull_meV_per_atom": 20, "magnetic_order": "antiferromagnetic"}, "notes_on_the_results": {"notes": ["It was stopped before it finished."]}, "run_times": {"this_calculation": ["r²SCAN+rVV10 single point, with its SCF unconverged, 165 runs (spin-polarised): from 15 min (22 atoms, 96 k-points) to 4.2 h (44 atoms, 48 k-points) on 16 vCPUs, summing to 249 h.", "r²SCAN+rVV10 single point (22 atoms, 96 k-points, spin-polarised): 25 min on 16 vCPUs (Intel Xeon).", "r²SCAN+rVV10 single point, 9 runs (22 atoms, 96 k-points, spin-polarised): 56 min to 1.8 h each on 32 vCPUs (Intel Xeon), summing to 12 h.", "PBEsol+U single point, 2 runs (22 atoms, 16 k-points, spin-polarised): 93 s to 11 min each on 4 vCPUs (Intel Xeon).", "PBEsol+U search for the lowest filling of the orbitals (22 atoms, 4 k-points, spin-polarised, light settings): 7.8 min on 4 vCPUs (Intel Xeon).", "Together these used 4369 vCPU-hours."]}}